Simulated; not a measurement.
{"material": "amorphous SiO₂/largely crystalline HfO₂ with an oxide layer of 50% Po and 50% Th", "family": "dipole layers between amorphous silica and largely crystalline hafnia", "design": {"dopant": "Th", "codopant": "Po", "share": 50}, "added_cations_1e14_per_cm2": {"Po": 3.63, "Th": 3.63}, "method": "Learned potentials made this structure. NEP89 quenched the two films, and PET-MAD relaxed them, and then, with every mass set to 25 u, melted the middle of the stack at 5000 K, held it at 3200 K for 4.5 ps, cooled it to 1400 K in 9 ps and then to 100 K, and relaxed it. r²SCAN at 500 eV (PAW, Γ point, dipole correction) then relaxed it for up to 12 steps, towards 0.12 eV/Å. Atoms tagged 0 stayed where the potentials put them, and those tagged 2 moved as one body. The undoped stacks' and crystalline oxides' values were calculated beforehand in the DFT code, with the same PAW files. A threshold shift is the vacuum step of a blank, which is the same stack with a layer of HfO₂, less this stack's.", "check_against_measurements": "This method missed its check: for six elements, differences between mean shifts were 0.32 V off, where 0.25 was allowed and predicting no change gives 0.44. That supports a large change's direction, and not its size. The other quantities are unchecked. No measured shift was compared for Po. No measured shift was compared for Th.", "limits": "There is no silicon channel, gate metal or fixed charge, and the layer was put at the interface by hand. The potentials have no explicit long-range electrostatics. PET-MAD's energies favour large dipoles more than r²SCAN's do, so it probably exaggerates differences between layers. The slab's free faces can set its gap. The melt's height is fixed by an assumed volume for each oxide, which the added thickness mostly repeats.", "note": "This is one small glass. Its step scatters from glass to glass by 0.6 to 1.2 V, depending on the layer, so only the mean of many is a prediction. A state's shares are as the DFT code divides it among the atoms, and another division would give other shares.", "zero_of_the_shifts": "The blank only adds HfO₂ to HfO₂, which should shift nothing, yet its vacuum step lies 0.26 ± 0.05 V from that of the stack with no layer, for an unknown cause. So the zero of these shifts is unsure by about that much, and those from the blank were mostly more negative than the measured ones.", "threshold_shift_of_all_cells_V": {"mean": -0.834, "standard_error": 0.07, "cells": 127, "mean_from_the_stack_with_no_layer": -0.569}, "r2SCAN": {"vacuum_step_hafnia_less_silica_eV": 1.469, "slab_gap_eV": 1.587, "highest_filled_state_shares": {"O": 0.94, "Si": 0.0, "Hf": 0.06, "Po": 0.0, "Th": 0.0}, "lowest_empty_state_shares": {"O": 0.46, "Si": 0.01, "Hf": 0.01, "Po": 0.51, "Th": 0.01}, "threshold_shift_V": -1.923, "largest_force_left_eV_per_angstrom": 0.064, "dopants": {"Po": {"effective_coordination_number": 3.48, "oxygen_bond_angstrom": 2.053, "share_of_its_oxygens_on_Si": 0.36, "share_of_its_oxygens_on_Hf": 0.5}, "Th": {"effective_coordination_number": 5.56, "oxygen_bond_angstrom": 2.353, "share_of_its_oxygens_on_Si": 0.18, "share_of_its_oxygens_on_Hf": 0.77}}, "Si_O_Si_bridges": 45, "oxygens_on_one_Si": 6, "O_O_bonds": 0}, "structure_from_the_learned_potentials": {"cell_angstrom": [10.5, 10.5, 30.0], "elements": "O O Si Si Si O O O Si O O Si O O Si O Si O Si Si O O O O O Si O Si O O O O Si O Si Si O O Si O O O O Si O O O O O O Si O O Si O O O O O O Si O Si O Si Si O O O Si Si O O O O O O O Hf O O Hf O Hf O Hf Hf O Hf O Hf Hf O O Hf O O O Hf O O O O O O Hf O O Hf O O Hf O O Hf O Hf O Hf O Hf Hf Hf O Hf O Hf O O O Hf O O O O O O O O O Hf O O Hf O Po O Po O Po Th O O O O O O O O O Po O O Th O O Th Th", "tags": "111000111001100110111010000111100000001000100111101011110011111010111000221111211121221112211211222122211221112111112111122122111212121122111112111111111111111111111111", "positions_angstrom": [[5.794, 10.446, 11.222], [9.596, 0.702, 10.701], [0.996, 6.633, 11.142], [5.177, 0.056, 6.927], [10.236, 8.836, 7.313], [8.065, 0.122, 8.626], [3.55, 4.491, 14.773], [3.956, 9.064, 9.983], [8.722, 3.634, 13.162], [1.141, 4.42, 7.706], [4.697, 5.555, 5.746], [0.436, 5.274, 13.69], [9.714, 3.011, 12.001], [2.021, 5.082, 5.342], [1.091, 3.98, 6.14], [2.065, 7.809, 11.549], [5.228, 9.659, 12.555], [6.965, 6.523, 6.89], [9.063, 10.037, 9.732], [4.844, 4.837, 9.565], [1.167, 6.265, 9.589], [5.476, 10.496, 8.49], [8.207, 6.778, 9.303], [4.266, 1.364, 6.528], [8.49, 2.088, 6.897], [3.159, 6.142, 5.872], [2.283, 10.496, 5.556], [4.823, 10.472, 9.926], [1.218, 5.458, 12.227], [1.243, 2.183, 10.434], [5.249, 6.302, 10.2], [9.384, 10.019, 6.517], [2.674, 8.983, 6.07], [4.204, 9.258, 6.647], [2.622, 1.268, 6.54], [8.585, 3.684, 6.553], [8.774, 4.814, 7.734], [2.877, 6.382, 7.459], [2.209, 1.08, 9.72], [6.706, 0.15, 6.321], [2.934, 7.616, 5.188], [1.292, 8.655, 6.902], [1.726, 10.194, 10.487], [8.154, 0.487, 7.048], [1.854, 2.555, 5.962], [8.301, 8.996, 10.715], [3.233, 4.704, 9.385], [1.783, 9.684, 14.685], [5.306, 3.746, 10.688], [9.471, 7.399, 7.12], [5.73, 3.862, 12.273], [7.084, 4.106, 5.963], [7.429, 6.732, 11.745], [0.043, 1.754, 11.484], [7.323, 3.77, 12.368], [5.301, 8.03, 12.298], [10.009, 3.853, 5.707], [5.543, 4.683, 8.11], [3.566, 9.821, 12.443], [9.989, 7.172, 11.334], [8.5, 7.391, 10.747], [0.83, 3.852, 14.329], [2.818, 9.175, 11.127], [2.164, 1.002, 8.1], [5.815, 6.648, 11.681], [2.068, 5.464, 8.523], [0.678, 1.031, 12.819], [3.78, 1.227, 10.098], [5.317, 5.439, 12.668], [8.352, 6.4, 7.752], [6.032, 5.204, 6.636], [10.206, 9.215, 8.893], [9.271, 3.262, 23.167], [1.765, 10.122, 22.548], [9.256, 1.377, 20.973], [0.003, 8.465, 20.706], [6.509, 0.767, 19.289], [1.187, 4.876, 17.096], [3.207, 8.523, 22.997], [2.405, 6.998, 18.944], [10.194, 3.136, 19.075], [8.24, 1.697, 19.155], [9.849, 8.606, 24.812], [5.936, 3.678, 21.926], [1.796, 1.527, 24.473], [2.976, 1.486, 22.81], [4.63, 1.586, 19.169], [4.85, 5.608, 21.855], [6.877, 5.132, 17.474], [4.025, 3.304, 22.963], [8.582, 1.343, 22.963], [0.324, 10.412, 20.839], [2.966, 7.985, 21.025], [6.706, 4.678, 23.708], [5.834, 10.167, 21.896], [4.965, 3.115, 20.338], [9.662, 6.956, 22.926], [7.108, 7.669, 24.738], [5.833, 6.542, 23.787], [1.714, 1.619, 21.163], [9.776, 10.097, 22.672], [1.4, 3.478, 22.674], [1.876, 8.574, 24.627], [6.641, 1.817, 22.227], [2.171, 2.434, 16.01], [0.522, 6.849, 24.387], [1.619, 6.738, 22.688], [6.292, 4.094, 15.883], [8.998, 4.884, 19.518], [3.032, 6.491, 16.419], [1.788, 4.953, 24.696], [1.034, 6.991, 17.29], [2.65, 2.932, 18.952], [3.974, 1.082, 15.028], [9.411, 10.113, 16.817], [4.952, 5.332, 18.501], [8.615, 5.166, 22.928], [7.367, 9.146, 21.02], [1.299, 3.41, 20.431], [4.834, 7.95, 15.083], [1.005, 6.815, 20.634], [2.919, 5.099, 22.988], [0.407, 3.311, 24.368], [9.229, 10.032, 14.666], [8.278, 8.465, 23.333], [9.791, 1.346, 24.655], [3.14, 9.121, 19.06], [10.34, 5.032, 21.093], [0.505, 0.787, 16.728], [7.275, 10.259, 23.331], [4.218, 6.357, 20.071], [9.812, 5.136, 24.708], [9.956, 8.22, 16.874], [5.292, 8.314, 22.55], [7.366, 6.795, 22.42], [2.524, 5.104, 20.798], [3.837, 6.689, 24.048], [4.203, 10.446, 23.235], [1.584, 10.214, 19.38], [9.068, 10.249, 18.813], [2.433, 0.215, 16.371], [4.24, 0.103, 20.541], [7.768, 4.341, 21.219], [0.583, 10.196, 24.261], [5.053, 8.062, 19.325], [3.295, 6.62, 14.48], [2.146, 8.843, 17.2], [0.241, 9.594, 13.469], [10.434, 6.354, 18.924], [6.835, 8.275, 15.133], [6.391, 1.935, 15.607], [3.841, 0.122, 17.831], [0.944, 6.554, 14.591], [5.092, 2.779, 13.28], [6.071, 10.071, 13.848], [5.027, 2.404, 17.319], [6.835, 7.093, 16.834], [8.399, 1.64, 17.032], [7.595, 6.317, 19.194], [8.547, 2.789, 14.524], [2.93, 2.602, 14.034], [7.47, 3.548, 18.799], [7.196, 9.768, 16.5], [3.375, 4.186, 17.236], [9.323, 5.149, 13.462], [8.885, 4.841, 17.184], [10.261, 3.211, 16.471], [7.31, 8.496, 18.99]]}, "structure_after_r2SCAN": {"cell_angstrom": [10.5, 10.5, 30.0], "elements": "O O Si Si Si O O O Si O O Si O O Si O Si O Si Si O O O O O Si O Si O O O O Si O Si Si O O Si O O O O Si O O O O O O Si O O Si O O O O O O Si O Si O Si Si O O O Si Si O O O O O O O Hf O O Hf O Hf O Hf Hf O Hf O Hf Hf O O Hf O O O Hf O O O O O O Hf O O Hf O O Hf O O Hf O Hf O Hf O Hf Hf Hf O Hf O Hf O O O Hf O O O O O O O O O Hf O O Hf O Po O Po O Po Th O O O O O O O O O Po O O Th O O Th Th", "tags": "111000111001100110111010000111100000001000100111101011110011111010111000221111211121221112211211222122211221112111112111122122111212121122111112111111111111111111111111", "positions_angstrom": [[5.784, 10.412, 11.199], [9.584, 0.685, 10.675], [0.972, 6.62, 11.102], [5.177, 0.056, 6.927], [10.236, 8.836, 7.313], [8.065, 0.122, 8.626], [3.451, 4.372, 14.718], [3.921, 9.057, 9.938], [8.663, 3.605, 13.083], [1.141, 4.42, 7.706], [4.697, 5.555, 5.746], [0.376, 5.204, 13.59], [9.646, 3.018, 11.888], [2.021, 5.082, 5.342], [1.091, 3.98, 6.14], [2.038, 7.791, 11.517], [5.204, 9.643, 12.548], [6.965, 6.523, 6.89], [9.051, 10.021, 9.732], [4.831, 4.834, 9.563], [1.148, 6.298, 9.536], [5.476, 10.496, 8.49], [8.187, 6.772, 9.293], [4.266, 1.364, 6.528], [8.49, 2.088, 6.897], [3.159, 6.142, 5.872], [2.283, 10.496, 5.556], [4.804, 10.455, 9.923], [1.176, 5.396, 12.12], [1.228, 2.169, 10.432], [5.231, 6.297, 10.187], [9.384, 10.019, 6.517], [2.674, 8.983, 6.07], [4.204, 9.258, 6.647], [2.622, 1.268, 6.54], [8.585, 3.684, 6.553], [8.774, 4.814, 7.734], [2.877, 6.382, 7.459], [2.197, 1.07, 9.729], [6.706, 0.15, 6.321], [2.934, 7.616, 5.188], [1.292, 8.655, 6.902], [1.708, 10.18, 10.469], [8.154, 0.487, 7.048], [1.854, 2.555, 5.962], [8.28, 8.98, 10.7], [3.219, 4.702, 9.377], [1.681, 9.553, 14.512], [5.267, 3.725, 10.654], [9.471, 7.399, 7.12], [5.674, 3.822, 12.253], [7.084, 4.106, 5.963], [7.407, 6.712, 11.735], [0.006, 1.752, 11.468], [7.269, 3.757, 12.289], [5.284, 8.015, 12.265], [10.009, 3.853, 5.707], [5.543, 4.683, 8.11], [3.55, 9.81, 12.398], [9.97, 7.17, 11.303], [8.471, 7.376, 10.745], [0.753, 3.766, 14.17], [2.799, 9.154, 11.106], [2.164, 1.002, 8.1], [5.789, 6.622, 11.681], [2.068, 5.464, 8.523], [0.572, 1.009, 12.813], [3.77, 1.218, 10.09], [5.282, 5.407, 12.644], [8.352, 6.4, 7.752], [6.032, 5.204, 6.636], [10.206, 9.215, 8.893], [8.959, 3.015, 23.082], [1.454, 9.875, 22.464], [8.97, 1.164, 20.886], [-0.313, 8.218, 20.642], [6.299, 0.578, 19.04], [0.937, 4.749, 16.919], [2.896, 8.276, 22.912], [2.145, 6.812, 18.841], [9.91, 2.931, 18.968], [8.034, 1.516, 19.064], [9.538, 8.359, 24.727], [5.636, 3.431, 21.858], [1.484, 1.28, 24.388], [2.665, 1.239, 22.726], [4.448, 1.379, 19.07], [4.551, 5.364, 21.779], [6.621, 4.911, 17.399], [3.713, 3.057, 22.878], [8.271, 1.096, 22.878], [0.023, 10.163, 20.763], [2.695, 7.734, 20.936], [6.395, 4.431, 23.623], [5.519, 9.924, 21.864], [4.689, 2.92, 20.228], [9.35, 6.709, 22.841], [6.797, 7.422, 24.654], [5.521, 6.295, 23.702], [1.424, 1.378, 21.052], [9.464, 9.85, 22.587], [1.089, 3.231, 22.589], [1.565, 8.327, 24.542], [6.327, 1.565, 22.111], [1.988, 2.281, 15.856], [0.211, 6.602, 24.302], [1.308, 6.491, 22.604], [6.139, 3.926, 15.741], [8.731, 4.689, 19.44], [2.882, 6.359, 16.386], [1.477, 4.706, 24.612], [0.789, 6.825, 17.224], [2.327, 2.74, 18.837], [3.862, 0.988, 14.92], [9.251, 9.956, 16.757], [4.701, 5.147, 18.41], [8.304, 4.919, 22.843], [7.055, 8.977, 20.908], [1.007, 3.181, 20.36], [4.656, 7.932, 15.003], [0.73, 6.601, 20.552], [2.608, 4.852, 22.903], [0.096, 3.064, 24.283], [9.124, 9.941, 14.579], [7.967, 8.218, 23.248], [9.48, 1.098, 24.57], [2.915, 8.92, 18.965], [10.071, 4.811, 20.99], [0.351, 0.61, 16.635], [6.964, 10.012, 23.246], [3.953, 6.154, 20.022], [9.5, 4.889, 24.623], [9.724, 8.04, 16.731], [4.981, 8.067, 22.465], [7.047, 6.561, 22.321], [2.241, 4.883, 20.682], [3.526, 6.442, 23.964], [3.892, 10.2, 23.15], [1.319, 9.895, 19.338], [8.882, 10.072, 18.735], [2.259, 0.044, 16.259], [4.012, -0.106, 20.411], [7.474, 4.101, 21.112], [0.272, 9.948, 24.176], [4.804, 7.844, 19.238], [3.178, 6.496, 14.494], [1.934, 8.683, 17.059], [0.104, 9.553, 13.38], [10.177, 6.154, 18.817], [6.664, 8.101, 15.115], [6.18, 1.778, 15.548], [3.6, -0.041, 17.742], [0.867, 6.507, 14.451], [5.011, 2.717, 13.194], [6.033, 10.046, 13.838], [4.769, 2.293, 17.219], [6.587, 6.875, 16.712], [8.236, 1.456, 16.907], [7.341, 6.113, 19.081], [8.494, 2.721, 14.409], [2.832, 2.516, 13.976], [7.214, 3.339, 18.675], [7.039, 9.558, 16.46], [3.112, 4.009, 17.213], [9.258, 5.123, 13.373], [8.642, 4.643, 17.09], [10.027, 3.054, 16.369], [7.045, 8.308, 18.914]]}, "run_times": ["melt and quench of 2 cells with the learned potential PET-MAD, 64 runs (168 atoms): 4,283 to 6,099 s each on 4 vCPUs (AMD EPYC).", "r²SCAN relaxation, 128 runs (168 atoms): 510 to 3,477 s each on 16 vCPUs (AMD EPYC, Intel Xeon).", "HSE06 single point, 4 runs (168 atoms): 760 to 1,526 s each on 16 vCPUs (AMD EPYC, Intel Xeon)."]}